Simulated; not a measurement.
{"subject": "Diffusion of S along the coincidence interface of Mo(110) with Ta-terminated WC-type TaN(0001)", "series": ["Solutes and the host's own atoms diffusing along the coincidence interface of Mo(110) with Ta-terminated WC-type TaN(0001), in which the moving element changes", "Diffusion of S along interfaces of Mo (bcc), in which the liner or cap changes"], "method": "Plane-wave PAW r²SCAN, at a cutoff of 510 eV, with no spin–orbit coupling, zero-point energy, tunnelling or entropy. The periodic cell has 188 sites and one defect, 7.7 Å from its images. Its size is fixed, as are the atoms at its second interface, 13.5 Å away through the Mo and 11.1 Å on the other side. The perfect crystal's cell has 128 sites, and meshes that are about as dense. A learned potential proposed the defect's forms and the hops between them, some of several atoms at once, from 4.5 Å into the Mo, where heights are negative, to 1.0 Å beyond the interface. The guest wasn't tried on the sites of the TaN or inside that, where it may lie lower. An optimiser of ours then relaxed on r²SCAN's forces the forms that might be lowest, and the forms and saddles of the lowest routes, aiming at 0.03 eV/Å, on 3 k-points and with a Gaussian smearing of 0.25 eV. Those runs had no spin. It passed by those of the host's hops that the potential, corrected by the case's DFT results, put about 0.3 eV or more under their route's top. Hops in which atoms pass from site to site in a ring round the cell were left out. Each relaxed hop was traced from end to end, in steps that move no atom by more than about 1 Å, so a short one may have no points but its ends and its top. No frequencies were calculated. Each energy is a single point on 23 k-points, with a search for lower electronic states, extrapolated from a smearing of 0.15 eV. There the program solves a few k-points and interpolates to the rest, and the search's trials take a coarser mesh. The other methods are such single points on r²SCAN's deciding structures, on 23 k-points, scaled to their own volume of Mo: PBEsol (480 eV, lengths × 0.9932) and RPBE (480 eV, lengths × 1.008). Lengths, charges and moments are r²SCAN's. A route is a chain of hops that carries S on without end, at least partly along the named direction, and its migration barrier is its highest point over that defect's lowest form. A guest and its vacancy or extra atom travel together, within about half the cell's width, so routes on which they part are left out. Each activation energy counts from the lowest state in its own cell, so where the interface binds the mover it can have a higher one than the crystal and still carry more. An activation energy adds the cost of forming that defect from the lowest state of S in the same cell, with the host's atoms taken from or given to the perfect crystal.", "known_errors": "In random cases without a gap, a second search, twice as hard and on another potential, changed the easiest direction's value by 0.03 eV on average (2% of the mean value), and by over 0.1 eV in 4 of 32, and the other direction's by 0.02 eV on average (1% of the mean value), and by over 0.1 eV in 3 of 32. In tests, mostly of metals' grain boundaries, a new search in a cell of about twice the area changed the easiest direction's value by 0.15 eV on average (8% of the mean value), and by over 0.1 eV in 7 of 12, and the other direction's by 0.13 eV on average (6% of the mean value), and by over 0.1 eV in 3 of 11. One ordered boundary or interface at 0 K isn't a real one, which is more disordered and has many routes.", "lab_check": "This sort missed its lab check, of activation energies along wires' interfaces. Differences between liners or caps were off by 0.39 eV, or 128% of their measured size. Real liners and caps are often amorphous, and ours are crystals.", "clean_interface": {"method": "r²SCAN", "surface_cells_of_wire_and_partner": [15, 14], "angle_between_their_shortest_lattice_vectors_deg": 0.4, "wire_strain_percent": 0, "partner_principal_strains_percent": [1.4, -0.7], "wire_thickness_A": 13.5, "partner_thickness_A": 11.0, "wire_atoms_in_a_full_layer": 15, "wire_atoms_added_at_the_interface": 0, "wires_outer_layers": [{"atoms": 15, "spacing_from_the_partners_first_layer_A": 2.37}], "pairs_across_the_interface": {"Mo-N": {"shortest_A": 3.87}, "Mo-Ta": {"shortest_A": 2.72, "within_3.89_A": {"pairs_per_nm2": 53.2, "mean_A": 3.09}}}, "work_of_separation_J_m2": 5.8, "work_of_parting_one_layer_within_the_wire_J_m2": 6.04, "found_by": "learned potentials' searches over translations and the number of the wire's atoms, with the lowest forms relaxed in r²SCAN. The orientation and termination were chosen, and the interface was kept sharp."}, "in_the_perfect_crystal": [{"defect": "S on a site", "searched": {"PET-MAD": {"starts": 5, "forms": 1}, "r²SCAN": {"forms": 1}}, "forms": [{"form": "A", "S": {"neighbours_A": {"Mo": [2.55, 2.57, 2.59, 2.61, 2.82, 2.85, 2.87, 2.9, 2.97, 3.16, 3.17]}, "next_atom_beyond_those_A": 3.2, "Voronoi_volume_A3": 15.5, "from_the_nearest_Mo_site_A": 0.23, "Bader_charge_e": -1.05}, "over_the_lowest_form_eV": {"r²SCAN": 0.0}}], "lowest_form_over_the_lowest_state_of_S_here_eV": {"r²SCAN": 0.0, "PBEsol": 0.0, "RPBE": 0.0}}, {"defect": "S in place of Mo, with one Mo vacancy", "not_calculated": "The learned potential put this defect's forms, and any routes that it found, over 1 eV above another's."}, {"defect": "S as an interstitial, or on a site beside an interstitial Mo atom", "searched": {"PET-MAD": {"starts": 35, "forms": 1, "paths": 18}, "r²SCAN": {"forms": 1, "paths": 1}}, "forms": [{"form": "A", "S": {"neighbours_A": {"Mo": [2.14, 2.14, 2.3, 2.3, 2.3, 2.3]}, "next_atom_beyond_those_A": 3.56, "Voronoi_volume_A3": 11.3, "from_the_nearest_Mo_site_A": 1.57, "Bader_charge_e": -1.26}, "over_the_lowest_form_eV": {"r²SCAN": 0.0}}], "lowest_form_over_the_lowest_state_of_S_here_eV": {"r²SCAN": 2.59, "PBEsol": 2.84, "RPBE": 2.49}, "main_hops": [{"hop": 1, "between_forms": ["A", "A"], "atoms_that_move_A": [["S", 1.58]], "S_at_the_top": {"neighbours_A": {"Mo": [2.15, 2.15, 2.18, 2.23]}, "next_atom_beyond_those_A": 2.58, "Voronoi_volume_A3": 12.0, "Bader_charge_e": -1.17}, "top_over_its_two_ends_eV": {"r²SCAN": [0.31, 0.31]}, "top_over_the_lowest_form_eV": {"r²SCAN": 0.31}}], "lowest_route_in_any_direction": {"hops_in_a_repeat": 2, "repeat_A": 3.15, "highest_hop": 1, "migration_barrier_eV": {"r²SCAN": 0.31, "PBEsol": 0.27, "RPBE": 0.25}}}], "at_the_interface": [{"defect": "S on a site", "searched": {"PET-MAD": {"starts": 46, "forms": 31}, "r²SCAN": {"forms": 2}}, "forms": [{"form": "A", "S": {"height_A": -0.89, "neighbours_A": {"Mo": [2.44, 2.48, 2.66, 2.76, 2.93], "Ta": [2.63, 2.63, 2.75]}, "next_atom_beyond_those_A": 3.19, "Voronoi_volume_A3": 15.8, "from_the_nearest_Mo_site_A": 0.62, "Bader_charge_e": -1.21}, "over_the_lowest_form_eV": {"r²SCAN": 0.0}}], "lowest_form_over_the_lowest_state_of_S_here_eV": {"r²SCAN": 0.0, "PBEsol": 0.0, "RPBE": 0.0}}, {"defect": "S in place of Mo, with one Mo vacancy", "not_calculated": "The learned potential put this defect's forms, and any routes that it found, over 1 eV above another's."}, {"defect": "S as an interstitial, or on a site beside an interstitial Mo atom", "searched": {"PET-MAD": {"starts": 332, "forms": 105, "paths": 1072}, "r²SCAN": {"forms": 26, "paths": 25, "further_tops_looked_at": 51}}, "forms": [{"form": "A", "S": {"height_A": -0.42, "neighbours_A": {"Mo": [2.21, 2.22, 2.39, 2.4], "Ta": [2.32, 2.34]}, "next_atom_beyond_those_A": 2.96, "Voronoi_volume_A3": 11.8, "from_the_nearest_Mo_site_A": 1.77, "Bader_charge_e": -1.52}, "over_the_lowest_form_eV": {"r²SCAN": 0.0}}, {"form": "B", "S": {"height_A": -0.41, "neighbours_A": {"Mo": [2.21, 2.22, 2.37, 2.42], "Ta": [2.32, 2.35]}, "next_atom_beyond_those_A": 2.98, "Voronoi_volume_A3": 11.8, "from_the_nearest_Mo_site_A": 1.68, "Bader_charge_e": -1.52}, "over_the_lowest_form_eV": {"r²SCAN": 0.04}}, {"form": "C", "S": {"height_A": -0.42, "neighbours_A": {"Mo": [2.2, 2.22, 2.38, 2.41], "Ta": [2.3, 2.37]}, "next_atom_beyond_those_A": 2.95, "Voronoi_volume_A3": 11.8, "from_the_nearest_Mo_site_A": 1.67, "Bader_charge_e": -1.52}, "over_the_lowest_form_eV": {"r²SCAN": 0.08}}, {"form": "D", "S": {"height_A": -0.2, "neighbours_A": {"Mo": [2.14, 2.25, 2.28], "Ta": [2.22, 2.32, 2.43]}, "next_atom_beyond_those_A": 2.93, "Voronoi_volume_A3": 11.7, "from_the_nearest_Mo_site_A": 1.51, "Bader_charge_e": -1.45}, "over_the_lowest_form_eV": {"r²SCAN": 1.86}}, {"form": "E", "S": {"height_A": -0.22, "neighbours_A": {"Mo": [2.11, 2.26, 2.31], "Ta": [2.18, 2.4, 2.45]}, "next_atom_beyond_those_A": 2.97, "Voronoi_volume_A3": 11.8, "from_the_nearest_Mo_site_A": 1.43, "Bader_charge_e": -1.43}, "over_the_lowest_form_eV": {"r²SCAN": 2.51}}], "lowest_form_over_the_lowest_state_of_S_here_eV": {"r²SCAN": 0.27, "PBEsol": 0.38, "RPBE": 0.29}, "main_hops": [{"hop": 1, "between_forms": ["one that isn't listed", "one that isn't listed"], "atoms_that_move_A": [["S", 2.87], ["Mo", 0.81]], "S_at_the_top": {"height_A": -0.56, "neighbours_A": {"Mo": [2.16, 2.23, 2.5], "Ta": [2.3, 2.48]}, "next_atom_beyond_those_A": 2.98, "Voronoi_volume_A3": 13.4, "Bader_charge_e": -1.33}, "top_over_the_lowest_form_eV": {"r²SCAN": 2.62}}, {"hop": 2, "between_forms": ["A", "B"], "atoms_that_move_A": [["S", 2.85]], "S_at_the_top": {"height_A": -2.29, "neighbours_A": {"Mo": [2.15, 2.17, 2.18, 2.19]}, "next_atom_beyond_those_A": 2.72, "Voronoi_volume_A3": 12.0, "Bader_charge_e": -1.19}, "top_over_its_two_ends_eV": {"r²SCAN": [2.67, 2.62]}, "top_over_the_lowest_form_eV": {"r²SCAN": 2.67}}, {"hop": 3, "between_forms": ["one that isn't listed", "A"], "atoms_that_move_A": [["S", 2.68], ["Mo", 0.88]], "S_at_the_top": {"height_A": -2.29, "neighbours_A": {"Mo": [2.17, 2.17, 2.17, 2.18]}, "next_atom_beyond_those_A": 2.79, "Voronoi_volume_A3": 12.0, "Bader_charge_e": -1.19}, "top_over_the_lowest_form_eV": {"r²SCAN": 2.69}}, {"hop": 4, "between_forms": ["D", "E"], "atoms_that_move_A": [["S", 3.21]], "S_at_the_top": {"height_A": -0.32, "neighbours_A": {"Mo": [2.12, 2.16, 2.47], "Ta": [2.22, 2.33]}, "next_atom_beyond_those_A": 2.86, "Voronoi_volume_A3": 12.3, "Bader_charge_e": -1.39}, "top_over_its_two_ends_eV": {"r²SCAN": [0.89, 0.24]}, "top_over_the_lowest_form_eV": {"r²SCAN": 2.75}}], "lowest_route_along_[-111]": {"hops_in_a_repeat": 11, "repeat_A": {"[-111]": 13.64, "[1-12]": 7.72}, "highest_hop": 4, "migration_barrier_eV": {"r²SCAN": 2.75, "PBEsol": 2.8, "RPBE": 2.61}}, "lowest_route_along_[1-12]": {"hops_in_a_repeat": 11, "repeat_A": {"[-111]": 13.64, "[1-12]": 7.72}, "highest_hop": 4, "migration_barrier_eV": {"r²SCAN": 2.75, "PBEsol": 2.8, "RPBE": 2.61}}}], "result": {"in the perfect crystal": {"carried_in_r²SCAN_by": "S as an interstitial, or on a site beside an interstitial Mo atom", "activation_energy_eV": {"r²SCAN": 2.89, "PBEsol": 3.11, "RPBE": 2.74}}, "along [-111]": {"carried_in_r²SCAN_by": "S as an interstitial, or on a site beside an interstitial Mo atom", "activation_energy_eV": {"r²SCAN": 3.02, "PBEsol": 3.17, "RPBE": 2.9}}, "along [1-12]": {"carried_in_r²SCAN_by": "S as an interstitial, or on a site beside an interstitial Mo atom", "activation_energy_eV": {"r²SCAN": 3.02, "PBEsol": 3.17, "RPBE": 2.9}}, "segregation_energy_eV_negative_if_bound": {"r²SCAN": -0.79, "PBEsol": -0.67, "RPBE": -0.67}, "easiest_top_over_the_lowest_state_in_the_perfect_crystal_eV": {"r²SCAN": 2.22, "PBEsol": 2.5, "RPBE": 2.24}, "easiest_direction_less_the_perfect_crystal_eV": {"r²SCAN": 0.13, "PBEsol": 0.06, "RPBE": 0.16}, "agreement": "The methods agree on the sign. In r²SCAN, PBEsol and RPBE the activation energy is higher along the interface. They span 0.10 eV, or 62% of the largest.", "with_the_segregation_energy_counted": {"about": "That difference plus the segregation energy is the change in the activation energy of the flux of S, while it's dilute and in equilibrium with the perfect crystal. A strongly bound one soon fills its sites, and then gains less.", "easiest_direction_less_the_perfect_crystal_eV": {"r²SCAN": -0.67, "PBEsol": -0.61, "RPBE": -0.51}, "agreement": "The methods agree on the sign. In r²SCAN, PBEsol and RPBE that flux has a lower activation energy along the interface. They span 0.16 eV, or 24% of the largest."}, "log10_rates": {"about": "The common logarithm of (kT/h) exp(−E/kT), per second, with that activation energy as E. The prefactor is assumed, and entropies and correlation are left out, so it may be off by a few powers of ten.", "at_100_C": {"easiest direction": {"r²SCAN": -27.9, "PBEsol": -29.9, "RPBE": -26.3, "spread": 3.6}, "perfect crystal": {"r²SCAN": -26.1, "PBEsol": -29.1, "RPBE": -24.1, "spread": 5.0}}, "at_400_C": {"easiest direction": {"r²SCAN": -9.5, "PBEsol": -10.6, "RPBE": -8.6, "spread": 2.0}, "perfect crystal": {"r²SCAN": -8.5, "PBEsol": -10.1, "RPBE": -7.4, "spread": 2.7}}}}, "structures": {"of": "S as an interstitial, or on a site beside an interstitial Mo atom, at the interface, relaxed in r²SCAN", "cell_A": [[0.0, 7.7175, 0.0], [-13.6428, 0.0, 0.0], [-0.8689, -1.413, 24.5561]], "interface_at_z_A": 12.28, "symbols": "N N N N N N N N N N N N N N Ta Ta Ta Ta Ta Ta Ta Ta Ta Ta Ta Ta Ta Ta Mo Mo Mo Mo Mo Mo Mo Mo Mo Mo Mo Mo Mo Mo Mo Ta Ta Ta Ta Ta Ta Ta Ta Ta Ta Ta Ta Ta Ta N N N N N N N N N N N N N N Ta Ta Ta Ta Ta Ta Ta Ta Ta Ta Ta Ta Ta Ta N N N N N N N N N N N N N N Ta Ta Ta Ta Ta Ta Ta Ta Ta Ta Ta Ta Ta Ta Mo Mo Mo Mo Mo Mo Mo Mo Mo Mo Mo Mo Mo Mo Mo Mo Mo Mo Mo Mo Mo Mo Mo Mo Mo Mo Mo Mo Mo Mo Mo Mo Mo Mo Mo Mo Mo Mo Mo Mo Mo Mo Mo Mo Mo Mo Mo Mo Mo Mo Mo Mo Mo Mo Mo Mo Mo Mo Mo Mo Mo Mo Mo Mo Mo Mo Mo Mo Mo Mo Mo Mo Mo Mo Mo S", "lowest_form_A": [[12.66, -4.96, 20.65], [9.75, -4.38, 20.65], [6.84, -3.89, 20.66], [3.92, -3.42, 20.68], [0.98, -2.83, 20.67], [11.69, -2.18, 20.65], [8.79, -1.64, 20.65], [5.87, -8.88, 20.66], [2.94, -8.38, 20.68], [0.0, -7.75, 20.65], [10.72, -7.13, 20.65], [7.82, -6.62, 20.65], [4.9, -6.15, 20.67], [1.96, -5.61, 20.68], [12.35, -6.58, 22.11], [9.42, -5.96, 22.14], [6.52, -5.57, 22.13], [3.61, -5.16, 22.14], [0.66, -4.51, 22.12], [11.37, -3.78, 22.12], [8.45, -3.24, 22.14], [5.56, -2.87, 22.14], [2.63, -2.4, 22.14], [-0.32, -1.69, 22.12], [10.4, -8.71, 22.13], [7.48, -8.26, 22.13], [4.59, -7.88, 22.14], [1.64, -7.33, 22.13], [1.03, -1.68, 24.53], [0.11, -6.86, 24.51], [-0.8, -4.3, 24.51], [3.75, -1.59, 24.49], [2.85, -6.74, 24.52], [1.95, -4.21, 24.54], [6.5, -1.71, 24.45], [5.58, -6.8, 24.46], [4.66, -4.19, 24.46], [9.23, -1.82, 24.5], [8.32, -6.94, 24.47], [7.41, -4.33, 24.46], [11.92, -1.76, 24.55], [11.88, -5.52, 0.0], [10.12, -4.39, 24.54], [12.33, -6.52, 13.57], [9.42, -5.96, 13.46], [6.51, -5.53, 13.46], [3.62, -5.13, 13.45], [0.67, -4.56, 13.48], [11.35, -3.8, 13.48], [8.44, -3.23, 13.46], [5.55, -2.83, 13.46], [2.63, -2.39, 13.46], [-0.3, -1.83, 13.56], [10.4, -1.0, 13.46], [7.48, -8.22, 13.46], [4.58, -7.84, 13.46], [1.64, -7.35, 13.46], [12.68, -4.95, 14.99], [9.74, -4.38, 14.95], [6.84, -3.88, 14.94], [3.92, -3.4, 14.93], [1.0, -2.85, 14.96], [11.68, -2.2, 14.97], [8.8, -1.62, 14.93], [5.87, -1.15, 14.94], [2.95, -8.37, 14.92], [0.0, -7.77, 14.95], [10.72, -7.13, 14.97], [7.81, -6.61, 14.94], [4.9, -6.14, 14.93], [1.97, -5.62, 14.92], [12.35, -6.64, 16.39], [9.42, -6.06, 16.36], [6.51, -5.54, 16.36], [3.59, -5.04, 16.35], [0.67, -4.47, 16.37], [11.37, -3.86, 16.37], [8.45, -3.31, 16.36], [5.54, -2.8, 16.36], [2.62, -2.28, 16.36], [-0.32, -1.69, 16.38], [10.4, -1.1, 16.36], [7.48, -8.28, 16.35], [4.56, -7.78, 16.36], [1.64, -7.24, 16.36], [12.68, -4.98, 17.81], [9.75, -4.41, 17.8], [6.84, -3.89, 17.8], [3.91, -3.38, 17.8], [0.99, -2.81, 17.81], [11.7, -2.21, 17.81], [8.78, -1.66, 17.8], [5.86, -1.15, 17.8], [2.94, -8.34, 17.8], [0.02, -7.76, 17.81], [10.72, -7.17, 17.81], [7.81, -6.63, 17.8], [4.89, -6.12, 17.8], [1.96, -5.58, 17.8], [12.35, -6.63, 19.24], [9.43, -6.06, 19.24], [6.51, -5.55, 19.24], [3.59, -5.04, 19.25], [0.66, -4.46, 19.25], [11.38, -3.86, 19.24], [8.45, -3.31, 19.24], [5.53, -2.81, 19.24], [2.61, -2.28, 19.25], [-0.32, -1.69, 19.25], [10.4, -8.82, 19.24], [7.48, -8.29, 19.24], [4.56, -7.79, 19.24], [1.64, -7.24, 19.25], [0.98, -1.58, 2.2], [0.08, -6.74, 2.21], [12.82, -4.18, 2.19], [3.72, -1.56, 2.16], [2.81, -6.71, 2.17], [1.9, -4.14, 2.19], [6.45, -1.57, 2.13], [5.54, -6.71, 2.13], [4.63, -4.13, 2.15], [9.16, -1.6, 2.14], [8.26, -6.74, 2.13], [7.35, -4.16, 2.12], [11.9, -1.61, 2.18], [10.98, -6.76, 2.17], [10.07, -4.18, 2.16], [0.08, -2.87, 4.39], [12.8, -0.3, 4.39], [11.89, -5.45, 4.39], [2.82, -2.86, 4.39], [1.91, -0.3, 4.39], [0.99, -5.44, 4.39], [5.53, -2.86, 4.37], [4.63, -0.29, 4.38], [3.73, -5.44, 4.38], [8.25, -2.88, 4.36], [7.34, -0.3, 4.36], [6.44, -5.44, 4.37], [10.98, -2.88, 4.37], [10.07, -0.31, 4.37], [9.16, -5.46, 4.37], [12.81, -4.16, 6.58], [11.89, -1.59, 6.6], [10.97, -6.75, 6.6], [1.91, -4.14, 6.59], [1.0, -1.57, 6.61], [0.08, -6.73, 6.6], [4.63, -4.15, 6.62], [3.72, -1.57, 6.63], [2.82, -6.72, 6.61], [7.34, -4.17, 6.62], [6.43, -1.59, 6.62], [5.53, -6.73, 6.62], [10.06, -4.19, 6.58], [9.14, -1.6, 6.59], [8.24, -6.75, 6.61], [11.9, -5.48, 8.79], [10.93, -2.96, 8.72], [10.06, -8.08, 8.81], [1.04, -5.37, 8.74], [0.07, -2.86, 8.8], [12.8, -8.03, 8.8], [3.74, -5.4, 8.86], [2.83, -2.83, 8.85], [1.91, -7.97, 8.83], [6.44, -5.46, 8.87], [5.53, -2.86, 8.88], [4.64, -8.0, 8.87], [9.14, -5.51, 8.83], [8.22, -2.92, 8.83], [7.34, -8.05, 8.86], [10.93, -6.82, 10.98], [10.02, -4.32, 11.01], [9.1, -1.73, 11.04], [0.33, -6.41, 10.92], [12.8, -4.2, 11.02], [11.65, -1.96, 10.93], [2.88, -6.6, 11.07], [1.94, -4.0, 11.05], [1.02, -1.52, 10.99], [5.55, -6.72, 11.12], [4.64, -4.08, 11.12], [3.72, -1.47, 11.11], [8.26, -6.86, 11.08], [7.36, -4.25, 11.11], [6.44, -1.62, 11.12], [12.79, -8.03, 11.86]], "top_of_the_easiest_route_A": [[12.66, -4.96, 20.65], [9.75, -4.38, 20.65], [6.84, -3.89, 20.66], [3.92, -3.42, 20.68], [0.98, -2.83, 20.67], [11.69, -2.18, 20.65], [8.79, -1.64, 20.65], [5.87, -8.88, 20.66], [2.94, -8.38, 20.68], [0.0, -7.75, 20.65], [10.72, -7.13, 20.65], [7.82, -6.62, 20.65], [4.9, -6.15, 20.67], [1.96, -5.61, 20.68], [12.35, -6.58, 22.11], [9.42, -5.96, 22.14], [6.52, -5.57, 22.13], [3.61, -5.16, 22.14], [0.66, -4.51, 22.12], [11.37, -3.78, 22.12], [8.45, -3.24, 22.14], [5.56, -2.87, 22.14], [2.63, -2.4, 22.14], [-0.32, -1.69, 22.12], [10.4, -8.71, 22.13], [7.48, -8.26, 22.13], [4.59, -7.88, 22.14], [1.64, -7.33, 22.13], [1.03, -1.68, 24.53], [0.11, -6.86, 24.51], [-0.8, -4.3, 24.51], [3.75, -1.59, 24.49], [2.85, -6.74, 24.52], [1.95, -4.21, 24.54], [6.5, -1.71, 24.45], [5.58, -6.8, 24.46], [4.66, -4.19, 24.46], [9.23, -1.82, 24.5], [8.32, -6.94, 24.47], [7.41, -4.33, 24.46], [11.92, -1.76, 24.55], [11.88, -5.52, 0.0], [10.12, -4.39, 24.54], [12.34, -6.59, 13.46], [9.43, -5.97, 13.45], [6.57, -5.6, 13.57], [3.62, -5.09, 13.47], [0.64, -4.53, 13.49], [11.36, -3.77, 13.5], [8.44, -3.25, 13.46], [5.41, -2.72, 13.65], [2.59, -2.36, 13.46], [-0.33, -1.7, 13.46], [10.38, -1.0, 13.45], [7.46, -8.28, 13.47], [4.57, -7.78, 13.47], [1.65, -7.31, 13.45], [12.65, -4.96, 14.94], [9.74, -4.37, 14.94], [6.82, -3.87, 14.99], [3.87, -3.39, 14.99], [0.97, -2.82, 14.93], [11.68, -2.17, 14.95], [8.78, -1.64, 14.94], [5.86, -1.12, 15.0], [2.93, -8.35, 14.92], [-0.01, -7.74, 14.92], [10.71, -7.13, 14.94], [7.82, -6.63, 14.97], [4.89, -6.12, 14.97], [1.97, -5.6, 14.91], [12.34, -6.63, 16.35], [9.43, -6.06, 16.36], [6.5, -5.54, 16.4], [3.57, -5.03, 16.37], [0.65, -4.45, 16.36], [11.37, -3.86, 16.36], [8.45, -3.31, 16.37], [5.52, -2.8, 16.42], [2.59, -2.26, 16.37], [-0.32, -1.68, 16.35], [10.4, -1.1, 16.36], [7.48, -8.28, 16.38], [4.55, -7.77, 16.38], [1.62, -7.22, 16.35], [12.67, -4.98, 17.8], [9.75, -4.41, 17.8], [6.84, -3.89, 17.82], [3.89, -3.37, 17.82], [0.98, -2.8, 17.8], [11.7, -2.21, 17.8], [8.78, -1.66, 17.8], [5.86, -1.14, 17.82], [2.92, -8.33, 17.81], [0.0, -7.75, 17.79], [10.73, -7.16, 17.8], [7.81, -6.63, 17.81], [4.88, -6.12, 17.82], [1.95, -5.57, 17.8], [12.35, -6.63, 19.24], [9.43, -6.06, 19.24], [6.51, -5.55, 19.26], [3.58, -5.04, 19.26], [0.66, -4.46, 19.24], [11.37, -3.86, 19.24], [8.46, -3.31, 19.25], [5.53, -2.81, 19.26], [2.6, -2.28, 19.25], [-0.32, -1.68, 19.24], [10.4, -8.82, 19.24], [7.48, -8.29, 19.25], [4.55, -7.78, 19.26], [1.63, -7.23, 19.24], [0.99, -1.59, 2.2], [0.09, -6.74, 2.2], [12.82, -4.18, 2.18], [3.73, -1.57, 2.16], [2.82, -6.71, 2.17], [1.9, -4.15, 2.18], [6.45, -1.58, 2.13], [5.54, -6.72, 2.13], [4.64, -4.14, 2.15], [9.16, -1.61, 2.13], [8.26, -6.74, 2.12], [7.36, -4.16, 2.12], [11.9, -1.62, 2.17], [10.99, -6.76, 2.16], [10.07, -4.19, 2.15], [0.08, -2.88, 4.37], [12.81, -0.32, 4.37], [11.9, -5.46, 4.37], [2.83, -2.88, 4.38], [1.92, -0.31, 4.38], [1.0, -5.46, 4.37], [5.54, -2.87, 4.37], [4.64, -0.3, 4.37], [3.73, -5.45, 4.38], [8.26, -2.89, 4.36], [7.35, -0.31, 4.36], [6.45, -5.45, 4.36], [10.99, -2.9, 4.36], [10.08, -0.33, 4.36], [9.17, -5.47, 4.35], [12.82, -4.18, 6.58], [11.91, -1.62, 6.57], [11.01, -6.77, 6.56], [1.91, -4.16, 6.58], [1.0, -1.59, 6.57], [0.09, -6.75, 6.58], [4.63, -4.16, 6.6], [3.73, -1.58, 6.62], [2.82, -6.74, 6.6], [7.37, -4.2, 6.59], [6.45, -1.61, 6.62], [5.55, -6.75, 6.62], [10.1, -4.2, 6.57], [9.18, -1.62, 6.58], [8.27, -6.78, 6.59], [11.94, -5.5, 8.77], [11.03, -2.94, 8.78], [10.11, -8.1, 8.8], [0.99, -5.44, 8.79], [0.08, -2.87, 8.76], [12.82, -8.05, 8.76], [3.71, -5.45, 8.79], [2.77, -2.82, 8.77], [1.9, -7.99, 8.81], [6.46, -5.51, 8.81], [5.55, -2.87, 8.82], [4.64, -8.01, 8.87], [9.25, -5.57, 8.73], [8.3, -2.92, 8.78], [7.38, -8.08, 8.86], [11.02, -6.92, 10.99], [10.27, -4.36, 11.03], [9.22, -1.81, 11.05], [0.08, -6.74, 11.05], [12.84, -4.21, 11.08], [11.92, -1.68, 11.03], [2.8, -6.58, 11.06], [1.77, -4.05, 11.04], [0.98, -1.5, 11.01], [5.58, -6.67, 11.11], [4.23, -3.94, 10.91], [3.65, -1.38, 11.11], [8.36, -7.02, 11.11], [7.85, -4.49, 10.86], [6.42, -1.68, 11.12], [6.12, -3.98, 11.96]]}, "run_times": ["search for forms and paths on the learned potential PET-MAD, 22 runs (127 to 189 atoms): 2 to 4,188 s each on 8 vCPUs (AMD EPYC, AMD EPYC 9755, Intel Xeon).", "search for forms and paths on the learned potential PET-MAD, 2 runs (187 to 189 atoms): 9,663 to 11,939 s each on 16 vCPUs (AMD EPYC).", "force constants on the learned potential PET-MAD, from which DFT's optimiser starts, 21 runs (188 to 189 atoms): 53 to 268 s each on 8 vCPUs (AMD EPYC, AMD EPYC 9755, Intel Xeon).", "r²SCAN relaxations of forms, paths and saddles in the DFT code, 27 runs (188 to 189 atoms): 20 to 279 s each on one H100.", "r²SCAN single point, with a search for lower electronic states, in the DFT code, 13 runs (128 to 189 atoms): 34 to 73 s each on one H100.", "PBEsol stresses of the perfect crystal, for its lattice, in the DFT code (1 atoms): 5 s on 16 vCPUs (AMD EPYC).", "PBEsol single point, with a search for lower electronic states, in the DFT code, 7 runs (128 to 189 atoms): 30 to 45 s each on one H100.", "RPBE stresses of the perfect crystal, for its lattice, in the DFT code (1 atoms): 4 s on 16 vCPUs (AMD EPYC).", "RPBE single point, with a search for lower electronic states, in the DFT code, 7 runs (128 to 189 atoms): 21 to 46 s each on one H100.", "r²SCAN single point, with a search for lower electronic states, in the DFT code (188 atoms): 62 s on one H200.", "PBEsol single point, with a search for lower electronic states, in the DFT code (188 atoms): 27 s on one H200.", "RPBE single point, with a search for lower electronic states, in the DFT code (188 atoms): 40 s on one H200.", "r²SCAN relaxations of forms, paths and saddles in the DFT code, 3 runs (128 to 129 atoms): 750 to 936 s each on 8 vCPUs (AMD EPYC, AMD EPYC 9755).", "r²SCAN single point, with a search for lower electronic states, in the DFT code (128 atoms): 387 s on 16 vCPUs (AMD EPYC).", "PBEsol single point, with a search for lower electronic states, in the DFT code (128 atoms): 217 s on 16 vCPUs (AMD EPYC).", "RPBE single point, with a search for lower electronic states, in the DFT code (128 atoms): 160 s on 16 vCPUs (AMD EPYC)."]}